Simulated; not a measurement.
{"formula": "BaZnVF7", "space_group": "P2_1/c", "property": "orbital make-up of the electronic states", "method": {"name": "r²SCAN+U (U = 1 eV on V), with Löwdin's projections of the states", "program": "our DFT code", "known_error": "In our tests on eleven compounds of Cr to Ni, VASP's U, which acts on other orbitals than our DFT code's, gave the d states 1 to 9 points more of the valence edge, in one made the lowest empty state another band's, and moved the d states' centre up by up to 0.4 eV and the anion's p down by up to 0.6 in the five where those were compared, while another choice of orbitals often changes a share by 10 to 60% of itself."}, "notes": ["Our DFT code projects the states on free atoms' orbitals, made orthogonal by Löwdin's method, and our own script averages over energy, so counts and shares are approximate.", "A shell's centre is the mean energy of the middle 80% of its filled states, over all its element's atoms, and its marks are the means around their 10% and 90% points. Its count includes its share of the bonds, so a formally empty shell has one too.", "What a shell has below the lowest energy that is counted, as in the 2s bands of N, O and F, is left out, so its count can be short.", "In our tests against measurement (in arXiv:1505.05245 and arXiv:2007.11150), r²SCAN put the d states of Zn and Cd 1.6 to 3.2 eV too high.", "Energies are from the valence-band top, and states are counted down to −12 eV, or −17 for Ba 5p and Zn 3d. A shell may have gaps between its marks, so its centre is a mean and needn't be a level. Weight in a distant band can pull a mark far out, and the centre too.", "The U lowers the filled states of the shell that it acts on and raises the empty ones, so these figures depend on its size.", "The shares of the highest filled and the lowest empty state are means over any states that are degenerate with them. Those within 0.3 eV can differ, since a flatter band nearby can outweigh that state.", "The rest of the states lies in shells that aren't named, such as most elements' outer s, or in no orbital, as between the atoms. Most metals' empty p shells aren't projected on, so their neighbours' counts and shares take in part of that weight.", "The empty d shell of Ba is projected on for the shares, and not for the counts.", "The d shell of Ba is wide enough to take in part of the neighbours' states, so its weight in the filled states can be too high.", "These states are calculated without spin–orbit coupling, which would split Ba 5p.", "The remaining notes are on the crystal's structure and ground state.", "In our tests on five chlorides and bromides, the gap in r²SCAN with a U was up to 1.5 eV too narrow. We have tested no fluoride, whose gap may be several eV too narrow.", "r²SCAN+U can choose the wrong magnetic order, or give one to a crystal that really has none."], "caution": "The crystal's structure or ground state is in some doubt; see the notes after the results.", "values": {"filled_shells": {"Ba 5p": {"electrons_per_atom": 6.0, "centre_eV": -11.36, "lower_mark_eV": -11.5, "upper_mark_eV": -10.4}, "Zn 3d": {"electrons_per_atom": 10.0, "centre_eV": -4.95, "lower_mark_eV": -6.5, "upper_mark_eV": -2.8}, "V 3d": {"electrons_per_atom": 2.9, "centre_eV": -2.3, "lower_mark_eV": -6.3, "upper_mark_eV": 0.0}, "F 2p": {"electrons_per_atom": 5.7, "centre_eV": -4.65, "lower_mark_eV": -6.4, "upper_mark_eV": -3.0}}, "shares_within_0.3_eV_of_the_valence_band_top_percent": {"V 3d": 81, "F 2p": 17, "the rest": 2}, "shares_within_0.3_eV_of_the_conduction_band_bottom_percent": {"V 3d": 87, "F 2p": 11, "the rest": 1}, "shares_of_the_highest_filled_state_percent": {"V 3d": 79, "F 2p": 19, "Ba 5d": 1, "Zn 3d": 1, "the rest": 1}, "shares_of_the_lowest_empty_state_percent": {"V 3d": 88, "F 2p": 10, "Ba 5d": 1, "the rest": 1}, "other_spins_edge_below_the_valence_band_top_eV": 2.16, "other_spins_edge_above_the_conduction_band_bottom_eV": 1.24, "top_and_bottom_have_opposite_spins": false}, "structure": {"cell": {"a": 5.583, "b": 9.914, "c": 9.544, "beta": 92.86}, "sites": [["Ba", "4e", 0.2398, 0.183, 0.0014], ["Zn", "4e", 0.1965, 0.6009, 0.8117], ["V", "4e", 0.3035, 0.6118, 0.1893], ["F", "4e", 0.0201, 0.7053, 0.2448], ["F", "4e", 0.1134, 0.5422, 0.6245], ["F", "4e", 0.1324, 0.0553, 0.6272], ["F", "4e", 0.2442, 0.692, 0.0026], ["F", "4e", 0.3923, 0.0566, 0.3786], ["F", "4e", 0.3876, 0.5411, 0.3667], ["F", "4e", 0.4765, 0.7194, 0.7518]], "relaxed_in": "r²SCAN+U (U = 1 eV on V)", "starting_structure": "a calculated one from the Materials Project"}, "ground_state": {"method": "r²SCAN+U", "program": "our DFT code", "energy_above_hull_meV_per_atom": 0, "magnetic_order": "ferromagnetic", "kind_of_order_is_decided_in_this_method": false}, "notes_on_the_results": {"notes": ["The highest energy at which Ba 5p holds most of the states is −11.22 eV, and the next band begins 4.05 eV above that.", "The remaining notes are on the crystal's structure and ground state.", "The magnetic order is undecided, since the lowest states are too close to rank with confidence.", "The gap depends on the order: in r²SCAN+U and on the same k-points, another state, with opposed spins and no net moment, has a gap that is 0.05 eV wider.", "The electrons with a U may settle in several states, and this is the lowest that a search found in this cell."]}, "run_times": {"this_property": ["Our DFT code, r²SCAN+U single point with density of states, 2 runs (40 atoms, 45 k-points, 360-point k-mesh for the density of states, spin-polarised): 4.3 to 5.3 min each on 16 vCPUs (AMD EPYC).", "Of these, the runs added for the analysis of the shells (methods run: r²SCAN+U) used 85 vCPU-minutes.", "Of these, the runs added for the analysis of the band edges (methods run: r²SCAN+U) used 68 vCPU-minutes.", "A calculation may also rest on runs that weren't added for it."]}}